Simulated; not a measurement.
{"formula": "Si", "space_group": "Fd-3m", "property": "the elastic constants, and the bulk, shear and Young's moduli", "method": {"name": "small strains, starting from the crystal as relaxed in r²SCAN", "program": "our DFT code", "run_in": "r²SCAN", "as_run": ["Our DFT code strained the relaxed crystal, in r²SCAN."], "in_general": "The cell is strained slightly along each independent direction, its atoms are relaxed, and the elastic constants are read from the stresses, in the ground state's own method and magnetic order. The moduli are Hill's means for a dense polycrystal at 0 K. They say how a perfect crystal gives at first, and nothing of when it yields or breaks. Our DFT code, VASP or ABINIT gives the forces and stresses, and our own scripts fit the constants to them. Outside our DFT code they also relax the atoms, and they correct VASP's stress for its cutoff."}, "notes": ["Our DFT code strained the relaxed crystal, in r²SCAN."], "structure": {"origin_choice": 2, "cell": {"a": 5.444}, "sites": [["Si", "8a", 0.125, 0.125, 0.125]], "relaxed_in": "r²SCAN", "starting_structure": "a measured one from the Crystallography Open Database"}, "values": {"bulk_modulus_in_GPa": 97, "shear_modulus_in_GPa": 69, "Young's_modulus_in_GPa": 166}, "notes_on_the_results": {"notes": ["Elastic constants in GPa (atoms relaxed under strains of about 1%): C₁₁ = 168, C₁₂ = 61.5, C₄₄ = 81.3.", "A polycrystal, by Hill's mean: bulk modulus 96.9 GPa, shear modulus 68.5 GPa, Young's modulus 166 GPa, Poisson's ratio 0.21."]}, "run_times": {"this_calculation": ["Our DFT code, r²SCAN relaxation in a fixed cell for the elastic constants, 2 runs (2 atoms, 11×11×11 k-mesh, 3 steps): 6 s each on 4 vCPUs (Intel Xeon)."]}}